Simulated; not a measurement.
{"formula": "LuNiSi3", "space_group": "Cmmm", "property": "relaxed structure and ground state", "method": {"name": "RPBE", "program": "dft", "in_general": "The crystal is relaxed with density functional theory in a plane-wave PAW code, using RPBE, a GGA functional, with spin. DFT starts from a learned potential's guess (PET-MAD or PET-OMat) where that lies near the starting structure, and from the starting structure too where the guess goes far. A few collinear magnetic orders are tried wherever a moment survives, and the relaxation keeps the starting symmetry unless such an order lowers it. All this is at 0 K, for perfectly ordered crystals, without zero-point energy, spin–orbit coupling, a Hubbard U or long-range dispersion forces."}, "structure": {"cell": {"a": 3.926, "b": 21.03, "c": 3.932}, "sites": [["Lu", "4i", 0, 0.1693, 0], ["Ni", "4j", 0, 0.3889, 0.5], ["Si", "4i", 0, 0.4438, 0], ["Si", "4j", 0, 0.0563, 0.5], ["Si", "4j", 0, 0.2819, 0.5]], "relaxed_in": "RPBE", "starting_structure": "a calculated one, made by putting other elements into a structure from the Materials Project or the Crystallography Open Database and relaxing it with the learned potential PET-OMat", "before_relaxation": {"space_group": "Cmmm", "cell": {"a": 3.9, "b": 20.85, "c": 3.896}, "sites": [["Lu", "4i", 0, 0.1686, 0], ["Ni", "4j", 0, 0.3879, 0.5], ["Si", "4i", 0, 0.4437, 0], ["Si", "4j", 0, 0.0565, 0.5], ["Si", "4j", 0, 0.2814, 0.5]]}}, "values": {"volume_Å3_per_atom": 16.23, "density_g_per_cm3": 6.5, "formation_energy_eV_per_atom": -0.608, "band_gap_eV": 0.0, "magnetic_order": "none"}, "notes_on_the_results": {"notes": ["Relaxed LuNiSi₃: space group Cmmm, 10 atoms in the primitive cell, 16.23 Å³ per atom, 6.50 g/cm³", "Neighbours: Lu has 10 Si (4 at 2.96 and 6 at 3.08 Å) and 4 Ni at 3.04 Å. Ni has 5 Si (1 at 2.25 and 4 at 2.28 Å) and 4 Lu at 3.04 Å. Si1 has 2 Ni at 2.28 Å, 1 Si at 2.37 Å and 2 Lu at 3.08 Å [4 more Si at 2.78 Å]. Si2 has 2 Ni at 2.28 Å, 1 Si at 2.37 Å and 2 Lu at 3.08 Å [4 more Si at 2.78 Å]. Si3 has 1 Ni at 2.25 Å, 2 Si at 2.38 Å and 6 Lu (4 at 2.96 and 2 at 3.08 Å). The shortest Lu–Lu distance is 3.92 Å and Ni–Ni 3.93 Å.", "Formation energy: −0.608 eV per atom, from hcp Lu (space group P6_3/mmc), ferromagnetic fcc Ni (space group Fm-3m) and Si (space group Fd-3m).", "Magnetism: no moments. No lower state came from starting with parallel spins.", "Band gap (RPBE): none, so it is a metal. The density of states at the Fermi level, averaged over about 0.1 eV, is 0.25 per eV per atom."]}, "run_times": {"this_calculation": ["The learned potential PET-OMat, first guess at the structure, which DFT may not use (10 atoms): 8 s on 4 vCPUs (AMD EPYC).", "RPBE single point, 5 runs (10 atoms): from 11 s (243 k-points, light settings) to 35 s (640 k-points) on 4 vCPUs (Intel Xeon), summing to 95 s.", "RPBE relaxation (10 atoms, 240 k-points, 6 steps): 29 s on 4 vCPUs (Intel Xeon).", "RPBE relaxation (10 atoms, 640 k-points, 4 steps): 10 s on 16 vCPUs (AMD EPYC).", "RPBE single point with band energies (10 atoms, 280 k-points, bands at 270 k-points): 13 s on 16 vCPUs (Intel Xeon).", "Together these used 15 vCPU-minutes."]}}